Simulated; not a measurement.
{"formula": "V5Sb4", "space_group": "I4/m", "property": "a calculation that gave no result", "of": {"calculation": "a search for hops corrected by DFT", "settings": {"ion": "V", "by": "interstitial", "directions": 1}}, "method": {"name": "a search for hops corrected by DFT, for the crystal as relaxed in r²SCAN", "program": "UPET 0.3.1, and the DFT code"}, "notes": ["The remaining notes are on the crystal's structure and ground state.", "r²SCAN can give a metal moments that are too large, or that the real one lacks, and can choose the wrong order.", "r²SCAN's large moments on V made several metals' volumes over 5% too large in our tests."], "caution": "The crystal's structure or ground state is in some doubt; see the notes after the results.", "structure": {"cell": {"a": 10.223, "c": 3.531}, "sites": [["V", "2a", 0, 0, 0], ["V", "8h", 0.31, 0.3916, 0], ["Sb", "8h", 0.0695, 0.2779, 0]], "relaxed_in": "r²SCAN", "starting_structure": "a calculated one from the Materials Project"}, "ground_state": {"method": "r²SCAN", "program": "dft", "energy_above_hull_meV_per_atom": 65, "magnetic_order": "ferrimagnetic"}, "notes_on_the_results": {"notes": ["No barrier is given for interstitial V, since one candidate hop's saddle wasn't reached or wasn't sought, and the learned potential's rough energy halfway along it, 0.88 eV in this supercell, leaves open that this hop gives a lower path, once 0.87 eV is allowed for that energy's error. The search ran in the learned potential PET-OMat, in a supercell of 45 atoms that repeats every 10.2 Å, with the crystal's lattice held. The interstitial is neutral, since the crystal is a metal. As the potential relaxes it in this supercell, without DFT, the interstitial can rest in several forms. Form A is at (0.00, 0.50, 0.00), with 6 Sb at 2.63 to 2.93 Å and 6 V at 3.44 to 3.87 Å. Form B, which is 0.02 eV higher, is at (0.05, 0.43, 0.50), with 4 Sb at 2.59 to 2.73 Å and 4 V at 3.09 to 3.53 Å. Form C, which is 0.03 eV higher, is at (0.31, 0.16, 0.00), with 3 V at 2.47 to 2.62 Å and 4 Sb at 2.51 to 2.64 Å. Form D, which is 0.53 eV higher, is a pair of V atoms 2.04 Å apart that share one V2 site. In r²SCAN, form A is the lowest, and form B is 0.01 eV higher, form C is 1.68 eV higher and form D is 2.10 eV higher. As DFT relaxed form B, an atom moved 0.9 Å, so its energy may be another form's. Energies are counted from the interstitial's lowest form, and the potential's values, in the same supercell, are in brackets. Those values, all of the potential's other figures below and the lengths of the hops come from structures that the potential relaxed and DFT didn't. The interstitial's hops calculated in r²SCAN are one from form A to form A, of 1.77 Å along c, with its saddle at 0.33 eV (0.18); one from form B to form B, of 2.14 Å, at 0.33 eV (0.18); one from form A to form B, of 1.95 Å, at 0.33 eV (0.18). The potential's own energies, on structures that it relaxed and DFT didn't, give 0.18 eV in this supercell. Taken as they stand, DFT's give a path along c at 0.33 eV. That figure is at best an upper limit, and doesn't count as a value. The potential's own figures are also in doubt, since the interstitial's forms shift against each other by 0.29 eV between supercells of 45 and 270 atoms. Within one search, any second potential only recalculates the energies, with no atom moved, and its figures aren't given here.", "The remaining notes are on the crystal's structure and ground state.", "Against the structure on which the magnetic orders were first compared, the lowest one's relaxation strains the crystal by up to 2.4% and shifts atoms by up to 0.08 Å."]}, "run_times": {"this_calculation": ["The learned potential PET-OMat, relaxations and nudged elastic bands for an interstitial's hops, then single points of the smaller cell in MACE-MPA-0 (46 atoms, at least 9 paths, minima and saddles relaxed again with 271 atoms): 5.1 min on 16 vCPUs (AMD EPYC).", "The learned potential PET-OMat, finite-difference Hessian to precondition DFT's steps, 7 runs (46 atoms): 18 to 27 s each on 4 vCPUs, summing to 2.7 min.", "r²SCAN single point, 44 runs (46 atoms, 4×4×4 k-mesh, spin-polarised): 63 s to 5.7 min each on 16 vCPUs (AMD EPYC), summing to 2.2 h.", "Together these used 37 vCPU-hours."]}}